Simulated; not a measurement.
{"formula": "KAuSe", "space_group": "Cmcm", "property": "point defect", "of": {"defect": "Se vacancy"}, "method": {"name": "r²SCAN+rVV10 supercell at one k-point, searched from several starting structures in PBEsol, corrected for its size, and set against HSE06's band edges", "program": "VASP 6.6.1, with our DFT code for the band edges and the permittivity, and pydefect 0.10.1 for the correction", "known_error": "Seven anion vacancies' levels were 0.6 eV from measured ones on average; formation energies were 0.5 eV off for Schottky and Frenkel pairs, nearly all in halides, and a like calculation of neutral oxygen vacancies was 0.8 eV off."}, "notes": ["Charges from +2 to 0 were calculated, in a supercell of 48 atoms whose images lie 12.3 Å apart. There, at one mean-value k-point, away from Γ, VASP relaxed six defect structures with PBEsol, and then, with r²SCAN+rVV10, the best at each charge that the defect held. A relaxation stops, often at its first step in the second functional, once it is predicted to gain under 4 meV more in the first or 8 meV in the second, and that gain is counted. One that runs out of steps may have up to 50 meV left. The size correction (after Kumagai and Oba) uses a static permittivity of 5.5 to 10.7 by axis.", "The remaining notes are on the crystal's structure and ground state.", "The gap in r²SCAN+rVV10 is typically 20 to 30% too narrow, by our tests.", "With spin–orbit coupling a gap in r²SCAN+rVV10 is usually too narrow, so it needn't be nearer the real one than the gap without."], "caution": "Some of these results are doubtful; see the notes after them.", "values": {"host_band_gap_eV": 2.74, "stable_charges": [0], "further_charges_may_be_stable": true, "transition_levels": [], "formation_energy_with_fermi_level_at_valence_band_top_eV": {"+2": 2.64, "+1": 1.98, "0": 1.66}, "formation_energy_with_fermi_level_in_mid_gap_eV": 1.66, "growth_for_these_energies": {"favours_the_defect": "most", "chemical_potentials_from_elements_at_0_K_eV": {"Se": -0.66}, "in_equilibrium_with": ["elemental Au", "solid K₃AuSe₂ from the Materials Project"]}, "opposite_growth": {"chemical_potentials_from_elements_at_0_K_eV": {"Se": -0.32}, "in_equilibrium_with": ["solid KAuSe₂ from the Materials Project"], "adds_to_formation_energy_eV": 0.34}}, "structure": {"cell": {"a": 6.413, "b": 8.099, "c": 6.593}, "sites": [["K", "4c", 0, 0.3641, 0.25], ["Au", "4a", 0, 0, 0], ["Se", "4c", 0, 0.7785, 0.25]], "relaxed_in": "r²SCAN+rVV10", "starting_structure": "a measured one from the Crystallography Open Database"}, "ground_state": {"method": "r²SCAN+rVV10", "program": "our DFT code", "energy_above_hull_meV_per_atom": 0, "magnetic_order": "none"}, "notes_on_the_results": {"notes": ["Aligned by the mean electrostatic potential, HSE06's valence-band top lies 0.38 eV below r²SCAN+rVV10's, and its conduction-band bottom 0.18 eV above r²SCAN+rVV10's, whose gap is 2.18 eV with the supercell's settings. These values leave out spin–orbit coupling, which narrows the ground state's gap by 0.12 eV. Unless it is said below, a deep level stays put while those edges move, so its depth changes by that edge's shift.", "The defect is neutral at every Fermi level, with no level in the gap. No positive state was found to be stable in the gap (though the crossing (+1/0) lies only 0.32 eV inside the valence band).", "At a charge of 0, its 2 nearest Au (at first 2.44 Å away) move about 0.15 Å inwards.", "No run was made at a negative charge, since the search stops where PBEsol shows no level of the defect's own for more electrons, so such a state isn't ruled out.", "The charge +1 would be stable if its energy weren't taken to move with the valence-band top from r²SCAN to HSE06. In our runs HSE06 gave about two thirds of such defects a positive charge, so any level near that band may be wrong, and +1 may be stable.", "At a charge of +2 and +1, where it isn't stable, the last carriers may be the band's own, which only so small a cell holds near the defect. HSE06 often makes so wide a gap too narrow, by a few tenths of an eV or, in the widest, by over 2 eV, so levels may lie further from one edge or both than is given, and one just inside the true gap may be missed. The edges' error also passes into the formation energies of charged states, and of those with a shallow or localised carrier."]}, "run_times": {"this_property": ["Our DFT code, r²SCAN single point, 2 runs (6 atoms): 7 s (60 k-points) and 9 s (216 k-points) on 4 vCPUs (AMD EPYC).", "Our DFT code, r²SCAN single point with band energies, 3 runs (6 atoms, 60 k-points): from 7 s (bands at 16 k-points) to 11 s (bands at 76 k-points) on 4 vCPUs (AMD EPYC), summing to 26 s.", "Our DFT code, HSE06 single point with band energies (6 atoms, 64 k-points, bands at 3 k-points): 45 s on 16 vCPUs (AMD EPYC).", "Our DFT code, r²SCAN single point with band energies (6 atoms, 180 k-points, bands at 4 k-points): 11 s on 4 vCPUs (AMD EPYC).", "Our DFT code, r²SCAN DFPT Γ-point phonons, permittivity and Born charges with their ground state (6 atoms, 108 k-points, further k-points of its own for the field's response): 31 s on 16 vCPUs (AMD EPYC).", "pydefect, finite-size charge corrections, 5 runs: 2 s each on 4 vCPUs, summing to 10 s.", "Its runs, timed or not, include those on the perfect crystal, and any on an element, but not those behind its hull of competing phases."]}}